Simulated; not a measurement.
{"formula": "NaHgIn", "space_group": "P-6m2", "property": "optical response and colour of a metal", "method": {"name": "r²SCAN", "program": "dft", "known_error": "In our tests on 21 metals, its reflectance near 633 nm missed the measured one by 4 percentage points in the median, but by 19 to 28 in copper, TiN and AuAl₂, and in an earlier test by 38 in VN."}, "notes": ["The spectrum is that of independent particles, without local fields or spin–orbit coupling. The free electrons' damping isn't calculated, but taken as 0.1 eV. The transitions between bands are smeared by 0.1 eV, and their lifetimes, which would smooth peaks and dips, are left out.", "The lowest plasmon is taken as the first energy at which ε₁ rises through zero with an ε₂ under 2, or under 5 if that zero is sharp. The strongest peak of energy loss can lie far higher."], "values": {"unscreened_plasma_energy_of_free_electrons_eV": 5.68, "least_unscreened_plasma_energy_over_polarisations_eV": 5.0, "polarisation_of_plasmon_and_onset": "along c", "lowest_plasmon_eV": 2.61, "interband_onset_eV": null, "width_of_clear_window_above_plasmon_eV": 0.0, "reflectance_percent": {"450 nm": 58, "550 nm": 81, "633 nm": 81, "650 nm": 81}, "permittivity_at_633_nm": {"ε1": -19, "ε2": 38}, "dip_in_reflectance": {"wavelength_nm": 460, "reflectance_percent": 57}, "interband_ε2": {"0.5 eV": 9.8, "0.75 eV": 8.8, "1 eV": 7.5, "1.25 eV": 15, "1.5 eV": 25, "2 eV": 34, "3 eV": 7.1, "5 eV": 2.5}, "plasmonic_quality_−ε1/ε2_at_633_nm": 0.49, "colour_CIELAB": {"L*": 92, "a*": -6, "b*": 16, "C*": 17}, "sunlight_absorbed_by_an_opaque_piece_percent": 27, "daylight_through_a_10_nm_film_percent": 36, "width_of_hyperbolic_range_eV": 0.43, "absorption_of_a_small_sphere_in_water_um2_per_um3": {"400 to 700 nm": 20, "700 to 1350 nm": 2.0}, "mean_interband_ε2_from_800_to_2500_nm": 12}, "structure": {"cell": {"a": 5.018, "c": 3.419}, "sites": [["Na", "1a", 0, 0, 0], ["Hg", "1d", "1/3", "2/3", 0.5], ["In", "1f", "2/3", "1/3", 0.5]], "relaxed_in": "r²SCAN", "starting_structure": "a calculated one from the Open Quantum Materials Database"}, "ground_state": {"method": "r²SCAN", "program": "dft", "energy_above_hull_meV_per_atom": 0, "magnetic_order": "none"}, "notes_on_the_results": {"notes": ["A reflectance is a flat surface's at normal incidence, and the colour is that of its mirror reflection in daylight. They and ε are means over polarisations. The film is free-standing, and the sunlight is AM1.5G. The sphere is far smaller than the wavelength, and a value for a range is a mean over photon energy. The dip is the lowest clear local minimum from 390 to 750 nm, and its place is only rough.", "The crystal is so anisotropic that the film is calculated from the whole tensor of ε, and not from its mean. The film's value is the daylight that passes through flat grains which are much wider than the wavelength, averaged over all their orientations, for unpolarised light that falls face on. A single crystal 10 nm thick would pass 9 to 44%, depending on its orientation. A film whose grains are far smaller than its thickness would pass 20%, by Bruggeman's effective medium. We haven't tested either model of the grains against a measured film, and grains of a size between them can give a value outside both.", "The free electrons' plasma energy is 5.68 eV (5.0 across c and 6.8 along c). The plasmon is given for light polarised along c, where the crystal conducts best. With the transitions between bands, the lowest plasmon lies at 2.61 eV, where that polarisation's ε₁ rises through zero and ε₂, with the free electrons' part, is 1.4. By axis, the lowest plasmons are: none under 8 eV (a zero at 0.88 eV is too damped) across c and 2.61 eV along c.", "Up to 8 eV, the mean ε₂ of the transitions between bands has a local peak of 47 at 1.8 eV. For light polarised along c, the ε₂ of the transitions between bands is already over 1 at 0.3 eV, the lowest energy that is looked at, so no onset is given. But it falls under 1 higher up. Counting only energies below 5 eV, it stays there longest from 1.71 eV, and that stretch ends at 2.59 eV. It is over 1 at the plasmon, so no clear window, in which it would stay under 1, opens there.", "At 633 nm, by axis, ε is −23 + 57i across c and −10 + 1.3i along c. Depending on the polarisation, it reflects 75% across c and 93% along c, a contrast of 18 points.", "Between 0.5 and 5 eV, a small sphere of it in water absorbs with its most prominent peak at 2.40 eV, where its cross-section for each volume is 107 μm² per μm³ and ε is −3.5 + 0.83i for the polarisation that absorbs most. By 5 eV that cross-section has risen further, to 235. The sphere's plasmon needs ε₁ near −3.5 and a small ε₂.", "From 0.95 eV to 1.38 eV the crystal is hyperbolic: ε₁ is negative for one polarisation and positive for another, and in both larger in size than ε₂. The loss matters least at 1.00 eV, where ε is 14 + 10i across c and −58 + 12i along c. Its lower end is set by the positive ε₁, and just beyond it ε is 7.6 + 8.0i across c. Its upper end is set by the positive ε₁, and just beyond it ε is 28 + 29i across c."]}, "run_times": {"this_property": ["r²SCAN single point with independent-particle optics (3 atoms, 1,053 k-points, 44 bands, k·p interpolation between the k-points): 46 s on 4 vCPUs (Intel Xeon)."]}}